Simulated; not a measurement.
{"formula": "CsTcO4", "space_group": "I4_1/a", "property": "band gap under pressure", "method": {"name": "r²SCAN, from cells of slightly less and more volume with the shape and atoms relaxed, at 0 K", "program": "dft", "known_error": "In our tests of r²SCAN on nine mostly stiff crystals without moments, the gap's dE/d ln V was on average 1.0 eV from the measured one and its dE/dP 7 meV per GPa, though a soft crystal's error per GPa can be many times that."}, "notes": ["The remaining notes are on the crystal's structure and ground state.", "The gap in r²SCAN is typically 20 to 30% too narrow, by our tests."], "caution": "Some of these results are doubtful; see the notes after them.", "values": {"gap_slope_with_pressure_meV_per_GPa": -25.2, "gap_slope_with_log_volume_eV": 0.46, "least_direct_gap_slope_with_log_volume_eV": 0.34, "hydrostatic_bulk_modulus_GPa": 18.2}, "structure": {"origin_choice": 2, "cell": {"a": 5.989, "c": 14.245}, "sites": [["Cs", "4a", 0, 0.25, 0.125], ["Tc", "4b", 0, 0.25, 0.625], ["O", "16f", 0.0787, 0.029, 0.694]], "relaxed_in": "r²SCAN", "starting_structure": "a calculated one from the Open Quantum Materials Database"}, "ground_state": {"method": "r²SCAN", "program": "dft", "energy_above_hull_meV_per_atom": 5, "band_gap_eV": 4.02, "magnetic_order": "none"}, "notes_on_the_results": {"notes": ["With 2% less and more volume (steps of 0.02 in ln V), and the shape and atoms relaxed, the pressure changes by +0.38 and −0.34 GPa, which is a bulk modulus of 18.2 GPa. Each 1% of volume changes a by 0.46% and c by 0.07%.", "The r²SCAN gap changes by −10 meV when squeezed and by +9 meV when stretched, so dE/d ln V is 0.46 eV and dE/dP is −25.2 meV per GPa.", "The least direct gap changes by −8 meV when squeezed and by +6 meV when stretched, so its dE/d ln V is 0.34 eV and its dE/dP is −18.7 meV per GPa.", "Its elastic constants didn't settle whether the structure is mechanically stable, and these results are for it with its symmetry kept.", "A slope of under 1 eV in the volume is within the method's error, so even its sign is unsure.", "The remaining notes are on the crystal's structure and ground state.", "The crystal lies 5 meV per atom above another structure of this formula, one from the Materials Project in space group Pnma."]}, "run_times": {"this_property": ["r²SCAN relaxation in a fixed cell, 7 runs (12 atoms, 147 k-points): from 6 s (1 step) to 13 s (5 steps) on 16 vCPUs (AMD EPYC), summing to 62 s.", "r²SCAN single point with band energies, 3 runs (12 atoms, bands at 40 k-points): from 10 s (36 k-points) to 12 s (32 k-points) on 4 vCPUs (AMD EPYC), summing to 33 s.", "Together these used 19 vCPU-minutes."]}}